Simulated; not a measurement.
{"formula": "Ca2Pt3ZnAl4", "space_group": "P-4m2", "property": "Bader charges", "method": {"name": "r²SCAN, with Bader's analysis of the density", "program": "our DFT code", "known_error": "In our tests on over 100 crystals, our DFT code's and VASP's mean charges of an element differed by 0.01 e in the median, and by about 0.3 e at most, in perchlorates, where our DFT code's match a calculation with all the electrons."}, "notes": ["Sites are numbered by element in the order of the structure's list, and are given only where an element's atoms differ by 0.05 e or more.", "A Bader charge is not an oxidation state: in a salt it's usually smaller, and in an alloy it also counts how the atoms share the space.", "Our own script averages the atoms' charges, and gives any maximum of the density on a bond between two like atoms of a non-metal or metalloid to those atoms.", "Electrons between the atoms, as in an electride, count as an atom's unless the density has a maximum there.", "The values leave out spin–orbit coupling."], "values": {"mean_charges_e": {"Ca": 1.43, "Pt": -3.0, "Zn": -0.65, "Al": 1.7}, "charges_of_unlike_sites_e": {"Pt1": -2.46, "Pt2": -3.27, "Al1": 1.88, "Al2": 1.87, "Al3": 1.52}, "mean_basin_volumes_Å3": {"Ca": 13.6, "Pt": 35.4, "Zn": 19.9, "Al": 8.5}}, "structure": {"cell": {"a": 4.2, "c": 10.621}, "sites": [["Ca", "2g", 0, 0.5, 0.2496], ["Pt", "1a", 0, 0, 0], ["Pt", "2g", 0, 0.5, 0.6324], ["Zn", "1b", 0.5, 0.5, 0], ["Al", "1c", 0.5, 0.5, 0.5], ["Al", "1d", 0, 0, 0.5], ["Al", "2g", 0, 0.5, 0.8674]], "relaxed_in": "r²SCAN", "starting_structure": "a calculated one from the Alexandria database"}, "ground_state": {"method": "r²SCAN", "program": "our DFT code", "energy_above_hull_meV_per_atom": 34, "magnetic_order": "none"}, "run_times": {"this_property": ["Our DFT code, r²SCAN single point with Bader charges (10 atoms, 486 k-points): 47 s on 4 vCPUs (AMD EPYC)."]}}